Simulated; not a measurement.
{"series": "N going under Ni(111)", "what_changes": "the coverage", "about": "These values are gathered from the members' own records, and the series may have further members that aren't given here. A pair of members is compared in the methods that have both. The methods disagree on it if two put it in opposite orders, each by more than any stated margin, and it's otherwise too close to tell if one is within that margin. Signs are counted likewise. A percentage is null where the mean size is within the margin. Agreement between methods doesn't show that they're right.", "quantities": [{"quantity": "the shallow state's energy over that on the face, in eV", "methods_and_checks": ["Plane-wave PAW DFT in VASP 6.6.1, with its usual datasets at 450 eV. rev-vdW-DF2 made the structures, from the proposals of the learned potential PET-MAD. RPBE, BEEF-vdW and r²SCAN+rVV10 are single points on those, with all lengths scaled to each one's own lattice. The face is an ideal one, in a small cell with no other defect, and energies are electronic unless they say otherwise. The shallow zone is the first 2 to 3 Å under the face, and the deep one the next as many. The values are for one atom going under, while any others stay on the face. Our check against measurements, mostly quoted ones, had only lone atoms in pure metals, with no halogen and only two on a lattice site. It added the interstitials' zero-point energies. For the deepest H's energy against the enthalpy of solution in the bulk, in 14 cases (H), rev-vdW-DF2 was off by a mean 0.11 eV (24% of their mean size), and by 21% in the changes between them, which met our mark. The first figure is 42% in RPBE, 52% in BEEF-vdW and 23% in r²SCAN+rVV10. For the face's state against the deepest, beside the enthalpy of segregation, in 15 cases (C, S, Si and H), rev-vdW-DF2 was off by a mean 0.29 eV (23% of their mean size), and by 56% in the changes between them, which missed our mark. The first figure is 25% in RPBE, 25% in BEEF-vdW and 30% in r²SCAN+rVV10. Those on a lattice site were off by 0.70 eV (50%) and 0.75 eV (79%), against measurements that we had marked beforehand as weak. For the barriers against measured ones, most of which are of diffusion in the bulk and were set beside the inner hop's, in 15 cases (C, H, N and O), rev-vdW-DF2 was off by a mean 0.24 eV (18% of their mean size), and by 34% in the changes between them, which missed our mark. The first figure is 17% in RPBE, 19% in BEEF-vdW and 19% in r²SCAN+rVV10."], "members": [{"member": "2.1 on each nm²", "rev-vdW-DF2": 0.55, "RPBE": 0.73, "BEEF-vdW": 0.67, "r²SCAN+rVV10": 0.76}, {"member": "4.2 on each nm²", "rev-vdW-DF2": 0.5, "RPBE": 0.68, "BEEF-vdW": 0.61, "r²SCAN+rVV10": 0.68}], "agreement": {"margin": 0.05, "all methods": {"on_each_member's_sign": {"agree": 2, "disagree": 0}, "on_each_pair's_order": {"agree": 0, "disagree": 0, "too_close_to_tell": 1}}, "RPBE against rev-vdW-DF2": {"on_each_member's_sign": {"agree": 2, "disagree": 0}, "on_each_pair's_order": {"agree": 0, "disagree": 0, "too_close_to_tell": 1}, "mean_difference": 0.18, "mean_absolute_difference_as_percent_of_the_mean_size": 34.3, "mean_absolute_difference_in_changes_between_members_as_percent_of_their_mean_size": 0.0}, "BEEF-vdW against rev-vdW-DF2": {"on_each_member's_sign": {"agree": 2, "disagree": 0}, "on_each_pair's_order": {"agree": 0, "disagree": 0, "too_close_to_tell": 1}, "mean_difference": 0.115, "mean_absolute_difference_as_percent_of_the_mean_size": 21.9, "mean_absolute_difference_in_changes_between_members_as_percent_of_their_mean_size": 20.0}, "r²SCAN+rVV10 against rev-vdW-DF2": {"on_each_member's_sign": {"agree": 2, "disagree": 0}, "on_each_pair's_order": {"agree": 0, "disagree": 0, "too_close_to_tell": 1}, "mean_difference": 0.195, "mean_absolute_difference_as_percent_of_the_mean_size": 37.1, "mean_absolute_difference_in_changes_between_members_as_percent_of_their_mean_size": 60.0}}}, {"quantity": "the deep state's energy over that on the face, in eV", "methods_and_checks": ["Plane-wave PAW DFT in VASP 6.6.1, with its usual datasets at 450 eV. rev-vdW-DF2 made the structures, from the proposals of the learned potential PET-MAD. RPBE, BEEF-vdW and r²SCAN+rVV10 are single points on those, with all lengths scaled to each one's own lattice. The face is an ideal one, in a small cell with no other defect, and energies are electronic unless they say otherwise. The shallow zone is the first 2 to 3 Å under the face, and the deep one the next as many. The values are for one atom going under, while any others stay on the face. Our check against measurements, mostly quoted ones, had only lone atoms in pure metals, with no halogen and only two on a lattice site. It added the interstitials' zero-point energies. For the deepest H's energy against the enthalpy of solution in the bulk, in 14 cases (H), rev-vdW-DF2 was off by a mean 0.11 eV (24% of their mean size), and by 21% in the changes between them, which met our mark. The first figure is 42% in RPBE, 52% in BEEF-vdW and 23% in r²SCAN+rVV10. For the face's state against the deepest, beside the enthalpy of segregation, in 15 cases (C, S, Si and H), rev-vdW-DF2 was off by a mean 0.29 eV (23% of their mean size), and by 56% in the changes between them, which missed our mark. The first figure is 25% in RPBE, 25% in BEEF-vdW and 30% in r²SCAN+rVV10. Those on a lattice site were off by 0.70 eV (50%) and 0.75 eV (79%), against measurements that we had marked beforehand as weak. For the barriers against measured ones, most of which are of diffusion in the bulk and were set beside the inner hop's, in 15 cases (C, H, N and O), rev-vdW-DF2 was off by a mean 0.24 eV (18% of their mean size), and by 34% in the changes between them, which missed our mark. The first figure is 17% in RPBE, 19% in BEEF-vdW and 19% in r²SCAN+rVV10."], "members": [{"member": "2.1 on each nm²", "rev-vdW-DF2": 0.94, "RPBE": 1.08, "BEEF-vdW": 1.02, "r²SCAN+rVV10": 1.08}, {"member": "4.2 on each nm²", "rev-vdW-DF2": 0.76, "RPBE": 0.91, "BEEF-vdW": 0.86, "r²SCAN+rVV10": 0.93}], "agreement": {"margin": 0.05, "all methods": {"on_each_member's_sign": {"agree": 2, "disagree": 0}, "on_each_pair's_order": {"agree": 1, "disagree": 0}}, "RPBE against rev-vdW-DF2": {"on_each_member's_sign": {"agree": 2, "disagree": 0}, "on_each_pair's_order": {"agree": 1, "disagree": 0}, "mean_difference": 0.145, "mean_absolute_difference_as_percent_of_the_mean_size": 17.1, "mean_absolute_difference_in_changes_between_members_as_percent_of_their_mean_size": 5.6}, "BEEF-vdW against rev-vdW-DF2": {"on_each_member's_sign": {"agree": 2, "disagree": 0}, "on_each_pair's_order": {"agree": 1, "disagree": 0}, "mean_difference": 0.09, "mean_absolute_difference_as_percent_of_the_mean_size": 10.6, "mean_absolute_difference_in_changes_between_members_as_percent_of_their_mean_size": 11.1}, "r²SCAN+rVV10 against rev-vdW-DF2": {"on_each_member's_sign": {"agree": 2, "disagree": 0}, "on_each_pair's_order": {"agree": 1, "disagree": 0}, "mean_difference": 0.155, "mean_absolute_difference_as_percent_of_the_mean_size": 18.2, "mean_absolute_difference_in_changes_between_members_as_percent_of_their_mean_size": 16.7}}}, {"quantity": "the barrier from the face to the shallow state, in eV", "methods_and_checks": ["Plane-wave PAW DFT in VASP 6.6.1, with its usual datasets at 450 eV. rev-vdW-DF2 made the structures, from the proposals of the learned potential PET-MAD. RPBE, BEEF-vdW and r²SCAN+rVV10 are single points on those, with all lengths scaled to each one's own lattice. The face is an ideal one, in a small cell with no other defect, and energies are electronic unless they say otherwise. The shallow zone is the first 2 to 3 Å under the face, and the deep one the next as many. The values are for one atom going under, while any others stay on the face. Our check against measurements, mostly quoted ones, had only lone atoms in pure metals, with no halogen and only two on a lattice site. It added the interstitials' zero-point energies. For the deepest H's energy against the enthalpy of solution in the bulk, in 14 cases (H), rev-vdW-DF2 was off by a mean 0.11 eV (24% of their mean size), and by 21% in the changes between them, which met our mark. The first figure is 42% in RPBE, 52% in BEEF-vdW and 23% in r²SCAN+rVV10. For the face's state against the deepest, beside the enthalpy of segregation, in 15 cases (C, S, Si and H), rev-vdW-DF2 was off by a mean 0.29 eV (23% of their mean size), and by 56% in the changes between them, which missed our mark. The first figure is 25% in RPBE, 25% in BEEF-vdW and 30% in r²SCAN+rVV10. Those on a lattice site were off by 0.70 eV (50%) and 0.75 eV (79%), against measurements that we had marked beforehand as weak. For the barriers against measured ones, most of which are of diffusion in the bulk and were set beside the inner hop's, in 15 cases (C, H, N and O), rev-vdW-DF2 was off by a mean 0.24 eV (18% of their mean size), and by 34% in the changes between them, which missed our mark. The first figure is 17% in RPBE, 19% in BEEF-vdW and 19% in r²SCAN+rVV10."], "members": [{"member": "2.1 on each nm²", "rev-vdW-DF2": 1.09, "RPBE": 1.23, "BEEF-vdW": 1.14, "r²SCAN+rVV10": 1.25}, {"member": "4.2 on each nm²", "rev-vdW-DF2": 0.98, "RPBE": 1.18, "BEEF-vdW": 1.06, "r²SCAN+rVV10": 1.1}], "agreement": {"margin": 0.05, "all methods": {"on_each_member's_sign": {"agree": 2, "disagree": 0}, "on_each_pair's_order": {"agree": 0, "disagree": 0, "too_close_to_tell": 1}}, "RPBE against rev-vdW-DF2": {"on_each_member's_sign": {"agree": 2, "disagree": 0}, "on_each_pair's_order": {"agree": 0, "disagree": 0, "too_close_to_tell": 1}, "mean_difference": 0.17, "mean_absolute_difference_as_percent_of_the_mean_size": 16.4, "mean_absolute_difference_in_changes_between_members_as_percent_of_their_mean_size": 54.5}, "BEEF-vdW against rev-vdW-DF2": {"on_each_member's_sign": {"agree": 2, "disagree": 0}, "on_each_pair's_order": {"agree": 1, "disagree": 0}, "mean_difference": 0.065, "mean_absolute_difference_as_percent_of_the_mean_size": 6.3, "mean_absolute_difference_in_changes_between_members_as_percent_of_their_mean_size": 27.3}, "r²SCAN+rVV10 against rev-vdW-DF2": {"on_each_member's_sign": {"agree": 2, "disagree": 0}, "on_each_pair's_order": {"agree": 1, "disagree": 0}, "mean_difference": 0.14, "mean_absolute_difference_as_percent_of_the_mean_size": 13.5, "mean_absolute_difference_in_changes_between_members_as_percent_of_their_mean_size": 36.4}}}]}